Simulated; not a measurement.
{"material": "Fm-3m VN(100) on Fm-3m ThN(100)", "family": "joints between two conductors", "design": {"substrate": "ThN", "film": "VN", "fit": 1}, "method": "One abrupt interface between two stoichiometric slabs in vacuum, at 0 K, with the film strained to the substrate. Indices are on the axes of each space group's standard setting. Each crystal was relaxed beforehand in r²SCAN+rVV10 in VASP. The learned potential PET-MAD ranked its faces and endings, and with D3 chose the arrangement, and but for magnetic metals and some other magnets set the film's thinning and inner displacements and each slab's far face, which DFT holds as they are. r²SCAN+rVV10 in our DFT code (PAW, 480 eV, dipole correction) relaxed up to 6 Å on each side of the interface, and the same atoms of each slab alone, for up to three pairs of endings. The values are those of the pair with the highest work of separation less the cost of its two cuts, which is the potential's less what the bare slabs gain in DFT.", "check_against_measurements": {"summary": "The works were compared with published values for 30 pairs. The 6 pairs of solid elements, whose values rest on estimated surface energies, were 0.27 J/m² off (root mean square), but the 24 of a metal on a carbide, nitride or boride, mostly measured as liquid drops and then raised by 28% (the median by which the solid metals' calculated surface energies exceed their liquids' measured surface tensions), were 1.3 J/m² too high on average, and their differences hardly beat predicting none (1.15 against 1.26 J/m²). The work functions of 41 faces, nearly all of elements, were 0.31 eV off, and 0.11 eV too low on average. Works between other compounds, and the distance, are unchecked. About a fifth of the library was added after this comparison: most of its magnets, ordered alloys and semimetals, every crystal of over 24 atoms, and those with Pr, Nd or a noble gas.", "properties": {"work of separation": {"bar": "missed, with an error in a change of 1.18 J/m², against a bar of 0.45 and 1.44 for predicting no change", "least_change_taken_as_resolved": "1.45 J/m²"}, "contact potential": {"bar": "missed, with an error in a change of 0.41 eV, against a bar of 0.30 and 0.82 for predicting no change", "least_change_taken_as_resolved": "0.45 eV"}}}, "warnings": ["VN is taken to have no magnetic order, and so has no spin here, whether or not r²SCAN would give it a moment.", "Nothing tests how far the two crystals would react in time, or whether this interface could be grown. Other faces, endings or oxygen contents can give very different values."], "substrate": {"formula": "ThN", "space_group": "Fm-3m", "lattice_lengths_A": [5.16, 5.16, 5.16], "face": "(100)", "cells_in_the_ending": 1, "outer_planes_before_relaxing": "ThN, ThN at 2.6 Å", "on_the_relaxed_bare_face": "each element's outermost atom lies at a depth of 0.0 Å for N and 0.1 Å for Th", "bare_work_function_eV": 2.28}, "film": {"formula": "VN", "space_group": "Fm-3m", "lattice_lengths_A": [4.099, 4.099, 4.099], "face": "(100)", "cells_in_the_ending": 1, "outer_planes_before_relaxing": "VN, VN at 2.0 Å", "on_the_relaxed_bare_face": "each element's outermost atom lies at a depth of 0.0 Å for N and 0.3 Å for V", "note": "The lattice lengths are the unstrained crystal's, and the bare levels the strained film's.", "bare_work_function_eV": 3.69}, "fit": "8 cells of VN(100) on 5 of ThN(100), with [010] along [01-3], in 66.6 Å² and 146 atoms; the film is strained by −0.5% and −0.5% in the plane and +0.5% along its normal", "values": {"work_of_separation_J_per_m2": 1.92, "shortest_distance_across_A": 2.51, "contact_potential_eV": 1.42}, "standard_errors": {}, "definitions": {"work_of_separation_J_per_m2": "The energy to part the interface into two relaxed slabs, with the film still strained.", "shortest_distance_across_A": "The shortest distance between an atom of the substrate and one of the film.", "contact_potential_eV": "The film's work function less the substrate's, on the bare faces that join."}, "search": ["the learned potential PET-MAD, with D3's dispersion, relaxed 32 placings, and has a work of separation of 2.13 J/m² for this one", "ThN ends, before relaxing and in one cell of its face, in ThN, ThN at 2.6 Å", "VN ends, before relaxing and in one cell of its face, in VN, VN at 2.0 Å"], "other_endings": [], "bonding": "shortest distance across 2.51 Å (N–Th, the film's atom first); contacts within 1.17 times their covalent radii and 0.7 Å of both atoms' shortest: N–Th 18.0 per nm² at 2.51–3.23 Å, V–Th 7.5 per nm² at 2.97–3.21 Å", "structure": {"cell_A": [[3.649, 7.298, 0.0], [-7.298, 3.649, 0.0], [0.0, 0.0, 38.4]], "symbols": "Th N Th N Th N Th N Th N Th N Th N Th N Th N Th N Th N Th N Th N Th N Th N Th N Th N Th N Th N Th N Th N Th N Th N Th N Th N V N V N V N V N V N V N V N V N V N V N V N V N V N V N V N V N V N V N V N V N V N V N V N V N V N V N V N V N V N V N V N V N V N V N V N V N V N V N V N V N V N V N V N V N V N V N V N V N", "substrate_atoms": 50, "positions_from_the_learned_potential_A": [[-3.65, 3.65, 7.63], [-1.82, 5.48, 7.7], [-1.82, 5.47, 10.15], [-3.65, 3.65, 10.01], [-3.65, 3.65, 12.66], [-1.82, 5.47, 12.66], [-1.8, 5.46, 15.16], [-3.65, 3.65, 15.34], [-3.66, 3.65, 17.76], [-1.76, 5.36, 17.49], [-3.65, 7.29, 7.63], [-1.82, 9.13, 7.7], [-1.82, 9.12, 10.15], [-3.65, 7.3, 10.01], [-3.65, 7.3, 12.66], [-1.82, 9.12, 12.66], [-1.86, 9.13, 15.16], [-3.63, 7.32, 15.31], [-3.58, 7.38, 17.87], [-1.88, 9.23, 17.49], [-3.65, 10.94, 7.63], [-5.47, 5.48, 7.7], [-5.47, 5.47, 10.15], [-7.29, 3.65, 10.01], [0.0, 0.0, 12.66], [-5.47, 5.47, 12.66], [-5.46, 5.5, 15.16], [-0.02, 0.02, 15.31], [-0.09, 0.07, 17.87], [-5.35, 5.54, 17.49], [0.0, 3.65, 7.63], [1.83, 5.48, 7.7], [1.83, 5.47, 10.15], [0.0, 3.65, 10.01], [0.0, 3.65, 12.66], [1.82, 5.47, 12.66], [1.82, 5.47, 15.18], [0.02, 3.63, 15.31], [0.08, 3.58, 17.86], [1.83, 5.48, 17.72], [0.0, 7.29, 7.63], [-1.82, 1.83, 7.7], [-1.82, 1.82, 10.15], [0.0, 7.3, 10.01], [0.0, 7.3, 12.66], [-1.82, 1.82, 12.66], [-1.84, 1.79, 15.16], [-0.02, 7.28, 15.31], [-0.07, 7.21, 17.86], [-1.94, 1.76, 17.49], [2.79, 7.43, 30.51], [0.06, 1.96, 30.77], [0.97, 8.34, 28.71], [2.8, 7.43, 28.59], [2.79, 7.43, 26.56], [0.97, 8.35, 26.56], [0.83, 8.25, 24.63], [2.69, 7.33, 24.47], [2.65, 7.35, 22.29], [0.88, 8.24, 22.49], [1.06, 8.43, 20.55], [2.79, 7.33, 20.26], [0.97, 3.78, 30.51], [1.89, 5.61, 30.77], [-0.85, 4.69, 28.71], [0.97, 3.78, 28.59], [0.97, 3.79, 26.56], [-0.85, 4.7, 26.56], [-0.99, 4.64, 24.62], [0.86, 3.7, 24.47], [0.89, 3.73, 22.29], [-0.94, 4.61, 22.49], [-1.1, 4.73, 20.55], [0.85, 3.66, 20.25], [-3.59, 8.35, 30.51], [-2.68, 10.17, 30.77], [1.88, 5.61, 28.71], [-3.59, 8.34, 28.59], [-3.59, 8.35, 26.56], [1.88, 5.61, 26.56], [1.91, 5.43, 24.62], [-3.61, 8.19, 24.47], [-3.56, 8.24, 22.31], [1.89, 5.48, 22.41], [1.81, 5.49, 20.36], [-3.63, 8.17, 20.26], [-0.86, 9.26, 30.51], [-3.59, 3.79, 30.77], [-2.68, 10.17, 28.71], [-0.85, 9.26, 28.59], [-0.85, 9.26, 26.56], [-2.68, 10.17, 26.56], [-2.87, 10.05, 24.63], [-0.97, 9.14, 24.49], [-0.98, 9.14, 22.39], [-2.78, 10.08, 22.5], [-2.54, 9.9, 20.56], [-0.79, 9.1, 20.27], [-5.42, 4.7, 30.51], [-4.5, 6.52, 30.77], [0.06, 1.96, 28.71], [-5.41, 4.69, 28.59], [-5.42, 4.7, 26.56], [0.06, 1.96, 26.56], [0.09, 1.78, 24.62], [-5.43, 4.54, 24.49], [-5.43, 4.56, 22.4], [0.05, 1.83, 22.53], [-0.0, 1.84, 20.59], [-5.51, 4.45, 20.27], [-2.68, 5.61, 30.51], [-1.76, 7.43, 30.77], [-4.5, 6.52, 28.71], [-2.68, 5.61, 28.59], [-2.68, 5.61, 26.56], [-4.5, 6.52, 26.56], [-4.69, 6.42, 24.62], [-2.8, 5.5, 24.49], [-2.79, 5.54, 22.38], [-4.6, 6.45, 22.49], [-4.71, 6.2, 20.56], [-2.86, 5.53, 20.26], [0.06, 6.52, 30.51], [0.97, 8.35, 30.77], [-1.76, 7.43, 28.71], [0.06, 6.52, 28.59], [0.06, 6.52, 26.56], [-1.77, 7.43, 26.56], [-1.74, 7.2, 24.63], [0.07, 6.38, 24.47], [0.09, 6.33, 22.28], [-1.77, 7.29, 22.53], [-1.83, 7.31, 20.6], [-0.0, 6.46, 20.25], [-1.77, 2.87, 30.51], [-0.85, 4.7, 30.77], [-3.59, 3.78, 28.71], [-1.76, 2.87, 28.59], [-1.77, 2.87, 26.56], [-3.59, 3.79, 26.56], [-3.57, 3.55, 24.64], [-1.77, 2.74, 24.49], [-1.73, 2.72, 22.37], [-3.61, 3.64, 22.56], [-3.65, 3.67, 20.69], [-1.78, 2.87, 20.26]], "relaxed_positions_A": [[-3.65, 3.65, 7.63], [-1.82, 5.48, 7.7], [-1.82, 5.47, 10.15], [-3.65, 3.65, 10.01], [-3.65, 3.65, 12.66], [-1.82, 5.47, 12.66], [-1.81, 5.48, 15.23], [-3.65, 3.65, 15.45], [-3.65, 3.65, 17.91], [-1.76, 5.36, 17.55], [-3.65, 7.29, 7.63], [-1.82, 9.13, 7.7], [-1.82, 9.12, 10.15], [-3.65, 7.3, 10.01], [-3.65, 7.3, 12.66], [-1.82, 9.12, 12.66], [-1.83, 9.12, 15.23], [-3.65, 7.32, 15.38], [-3.62, 7.35, 17.97], [-1.87, 9.25, 17.56], [-3.65, 10.94, 7.63], [-5.47, 5.48, 7.7], [-5.47, 5.47, 10.15], [-7.29, 3.65, 10.01], [0.0, 0.0, 12.66], [-5.47, 5.47, 12.66], [-5.48, 5.49, 15.23], [-0.02, -0.0, 15.38], [-0.04, 0.04, 17.97], [-5.35, 5.53, 17.56], [0.0, 3.65, 7.63], [1.83, 5.48, 7.7], [1.83, 5.47, 10.15], [0.0, 3.65, 10.01], [0.0, 3.65, 12.66], [1.82, 5.47, 12.66], [1.82, 5.48, 15.24], [0.02, 3.65, 15.38], [0.05, 3.62, 17.99], [1.83, 5.48, 17.66], [0.0, 7.29, 7.63], [-1.82, 1.83, 7.7], [-1.82, 1.82, 10.15], [0.0, 7.3, 10.01], [0.0, 7.3, 12.66], [-1.82, 1.82, 12.66], [-1.82, 1.82, 15.23], [0.0, 7.28, 15.39], [-0.04, 7.26, 17.99], [-1.94, 1.77, 17.56], [2.76, 7.3, 30.72], [0.02, 1.82, 30.97], [0.93, 8.21, 28.92], [2.76, 7.3, 28.8], [2.76, 7.3, 26.76], [0.93, 8.21, 26.76], [1.03, 8.18, 24.81], [2.79, 7.24, 24.66], [2.74, 7.28, 22.53], [0.94, 8.2, 22.69], [1.05, 8.34, 20.8], [2.82, 7.29, 20.36], [0.93, 3.65, 30.72], [1.85, 5.47, 30.97], [-0.89, 4.56, 28.92], [0.94, 3.65, 28.8], [0.93, 3.65, 26.76], [-0.89, 4.56, 26.76], [-0.81, 4.6, 24.8], [0.93, 3.62, 24.67], [0.96, 3.62, 22.55], [-0.88, 4.56, 22.68], [-1.06, 4.66, 20.8], [0.87, 3.65, 20.39], [-3.63, 8.21, 30.72], [-2.71, 10.04, 30.97], [1.85, 5.47, 28.92], [-3.62, 8.21, 28.8], [-3.63, 8.21, 26.76], [1.85, 5.47, 26.76], [1.78, 5.48, 24.82], [-3.67, 8.23, 24.66], [-3.63, 8.25, 22.53], [1.83, 5.46, 22.59], [1.86, 5.48, 20.66], [-3.65, 8.14, 20.35], [-0.89, 9.12, 30.72], [-3.62, 3.65, 30.97], [-2.71, 10.03, 28.92], [-0.89, 9.12, 28.8], [-0.89, 9.12, 26.76], [-2.72, 10.04, 26.76], [-2.66, 9.99, 24.8], [-0.86, 9.08, 24.69], [-0.87, 9.08, 22.61], [-2.71, 10.04, 22.68], [-2.6, 9.92, 20.79], [-0.8, 9.08, 20.42], [-5.45, 4.56, 30.72], [-4.54, 6.39, 30.97], [0.02, 1.82, 28.92], [-5.45, 4.56, 28.8], [-5.45, 4.56, 26.76], [0.02, 1.82, 26.76], [-0.07, 1.77, 24.8], [-5.48, 4.58, 24.7], [-5.48, 4.57, 22.61], [0.01, 1.82, 22.7], [-0.01, 1.81, 20.79], [-5.49, 4.45, 20.41], [-2.72, 5.47, 30.72], [-1.8, 7.3, 30.97], [-4.54, 6.38, 28.92], [-2.71, 5.47, 28.8], [-2.72, 5.47, 26.76], [-4.54, 6.39, 26.76], [-4.52, 6.41, 24.79], [-2.71, 5.45, 24.7], [-2.72, 5.47, 22.6], [-4.52, 6.4, 22.68], [-4.64, 6.23, 20.8], [-2.83, 5.49, 20.38], [0.02, 6.39, 30.72], [0.94, 8.21, 30.97], [-1.8, 7.29, 28.92], [0.02, 6.38, 28.8], [0.02, 6.39, 26.76], [-1.8, 7.3, 26.76], [-1.88, 7.33, 24.81], [0.0, 6.42, 24.67], [0.0, 6.38, 22.55], [-1.82, 7.29, 22.69], [-1.85, 7.29, 20.79], [0.01, 6.44, 20.39], [-1.8, 2.74, 30.72], [-0.89, 4.56, 30.97], [-3.63, 3.64, 28.92], [-1.8, 2.73, 28.8], [-1.8, 2.74, 26.76], [-3.63, 3.65, 26.76], [-3.71, 3.61, 24.8], [-1.82, 2.76, 24.7], [-1.79, 2.76, 22.61], [-3.64, 3.64, 22.74], [-3.62, 3.65, 20.88], [-1.78, 2.84, 20.39]], "largest_force_eV_per_A": 0.088}, "run_times": ["structure search with the learned potential PET-MAD and D3 (146 atoms): 216 s on 16 vCPUs (Intel Xeon).", "r²SCAN+rVV10 relaxation of a slab in our DFT code, 3 runs (50 to 146 atoms): 308 to 3,893 s each on 16 vCPUs (AMD EPYC, Intel Xeon).", "r²SCAN+rVV10 single point of a slab in our DFT code, 2 runs (50 to 146 atoms): 119 to 838 s each on 16 vCPUs (AMD EPYC).", "r²SCAN+rVV10 relaxation of a slab in our DFT code (96 atoms): 141 s on 16 vCPUs (AMD EPYC).", "r²SCAN+rVV10 single point of a slab in our DFT code (96 atoms): 63 s on 16 vCPUs (AMD EPYC)."]}